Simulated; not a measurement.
{"what": "Modifying a surface, as before an etch: added H, on bare GaAs(110)", "coverage": "16 H atoms in the cell, which is 11.8 per nm², or 8/3 for each (1×1) cell of the unreconstructed face", "series": "The coverage changes, through 2, 4, 6, 8, 12, 16, 18 and 24 in the cell.", "method": "Plane-wave PAW DFT in our DFT code, with a smooth cutoff centred on 570 eV, a Γ-centred 3×3 mesh, a dipole correction, and Gaussian smearing of 0.02 eV, extrapolated to zero. Slabs and gases were relaxed in r²SCAN+rVV10. RPBE, rev-vdW-DF2 and HSE06 are single points on the r²SCAN+rVV10 structures and lattice, and of those only rev-vdW-DF2 has dispersion. The cell keeps the untreated lattice, so a modified layer can be strained. Energies have no zero-point, thermal or spin–orbit terms, and none is a barrier. Each slab's energy had a search for lower electronic states, spin-polarised ones included (a lighter one in HSE06). Each gas is the lowest of a few shapes, in each functional's own lowest spin, which needn't be the measured ground state.", "starting_surface": "Ga₃₀As₃₀, over 135.3 Å². The slab was cut from the bulk crystal, with 5 atomic layers and a bare, relaxed back. The lowest 2 are held.", "search": "Basin hopping with short anneals, on the learned potentials PET-MAD-XS and PET-MAD-S (1.6), which have no spin, tried 15,062 structures, with the added atoms on the surface, in its bonds and beneath it. From the lowest, 200 more were tried on another learned potential. In at least one round the lowest there didn't count, as part of its layer had come off or stood too high. The lowest structures on like materials and with other added elements were also tried here, first on a learned potential. The surface's own atoms could move, but none was added or lost. A structure didn't count if a molecule had come off (but for a hydride that hydrogen bonds hold), if two like added atoms had bonded, if one lay among the held atoms, or if it stood over 6 Å above the starting top. DFT calculated 20 of them and relaxed 14, with PET-MAD-S choosing the optimiser's steps. The lowest in this cell needn't be the real surface's form, nor one that it can reach.", "known_errors": "This kind's check against measurements passed for structures, and missed for energies and levels. In r²SCAN+rVV10, 25 bond lengths of adatoms on metals, Si and Ge were off by a mean 1.3% (0.03 Å), and the commonest site was right in all 30 layers, though for I on Ni(100) the lowest structure was a rebuilt one, and not the measured overlayer. It overbound H, O, Cl and I on metals by a mean 12% of the bond to the free atom (0.41 eV in 14 cases, against a mark of 8%), and by 28% in the four with a halogen. On those 14, rev-vdW-DF2 erred by 12% and RPBE by 5%. They take the lowest calculated coverage, which can be below the measured one. In r²SCAN+rVV10, eight changes of a work function, ionisation energy or electron affinity were off by a mean 38% (0.51 eV, against a mark of 25%), and 11 of 12 measured signs were right. The largest error was 87% (2.6 eV), for O on diamond, where the search found a rebuilt layer that the real surface needn't have. No binding energy was checked on a semiconductor. Against nine measured enthalpies of reactions among main-group gases, the bare electronic energies were off by a mean 2% (0.16 eV) in r²SCAN+rVV10, 8% in RPBE, 5% in rev-vdW-DF2 and 2% in HSE06. Against four of tungsten's fluorides, which also lack spin–orbit coupling, r²SCAN+rVV10 overbound by a mean 7% (0.9 eV). Removal energies haven't been checked against measurements, and aren't etch rates. They can jump by several eV between coverages, with how well the hole heals. Of about 1,600 whose remaining atoms another calculation also reached, a fifth were over 10% lower with the rest in its lowest known form. RPBE's removal energies can be far below the others'. In one test each on Si, TiN and HfO₂, relaxing the slabs in RPBE at its own volume raised them by 1, 5 and 19% (up to 0.65 eV), which closed under a fifth of that difference. A second search, twice as hard and from another seed, ended over 0.05 eV a cell above or below the first in 3 of 78 plain overlayers, and in 33 of 76 rebuilt layers. Those 33 differed by a median 3% of the mean reaction energy (0.04 eV), and four by over 10%. On the same structures and one k-point, VASP differed from our DFT code by a mean 0.7% in both 173 reaction energies (0.01 eV) and 100 removal energies (0.03 eV). Lower structures can still have been missed. A rebuilt layer's shift of levels depends on the structure that its search ended in, which all the methods share. In 76 such layers a second search moved it by a mean 22% (0.24 eV) in r²SCAN+rVV10, and by up to 2 eV, with a change of sign. It moved 78 plain overlayers' shifts by a mean 4%, and seven of those by 0.05 to 0.5 eV.", "lowest_structure_in_r²SCAN+rVV10": "Back bonds broken in the cell: 2. Added atoms that lie beneath a neighbour: 0. Atoms other than H, N, O, S and halogens that lie over 1.2 Å from the starting places that they best match: 2 Ga (up to 1.8 Å; 2 lifted by over 1.5 Å, and at most 1.8).", "reaction_energies_eV (negative is downhill)": [{"reaction": "1/2 H₂(g) → H(surface)", "mean_from_the_starting_surface": {"r²SCAN+rVV10": -0.03, "RPBE": 0.11, "rev-vdW-DF2": 0.04, "HSE06": -0.01}, "methods_on_its_sign": "too near zero to tell", "mean_from_12_to_16_in_the_cell": {"r²SCAN+rVV10": 0.42, "RPBE": 0.43, "rev-vdW-DF2": 0.4, "HSE06": 0.41}}, {"reaction": "H(g) → H(surface)", "mean_from_the_starting_surface": {"r²SCAN+rVV10": -2.37, "RPBE": -2.18, "rev-vdW-DF2": -2.39, "HSE06": -2.28}, "methods_on_its_sign": "they agree"}], "taking_off_an_atom": {"about": "The energy to take one atom of the surface into the gas, alone or with ligands from within 5 Å. PET-MAD-S ranked up to 12 unlike atoms that have enough within that reach, mostly with only their own and the nearest others, and DFT relaxed what the easiest of those left behind. That had no further search, so each value is an upper bound on its reaction's energy in this cell. A lone atom was taken from a modified site. Bonds and moves are net changes, since a like atom can drop into the hole. Only these products were tried.", "from_this_surface": [{"leaves_as": "GaH₂(g)", "its_unpaired_electrons_in_r²SCAN+rVV10": 1, "energy_eV": {"r²SCAN+rVV10": 3.75, "RPBE": 2.81, "rev-vdW-DF2": 3.28, "HSE06": 3.69}, "methods_on_the_sign": "they agree", "bonds_cut": {"As–Ga": 2}, "its_ligands": "It had 2 of its 2 ligands already.", "atoms_tried": 5, "largest_move_of_the_rest_Å": 0.38, "doubts": ["Some of these results are doubtful; see the notes after them."], "notes_on_the_results": {"doubts": ["It has little or no gap in r²SCAN+rVV10, and the mesh was chosen for a slab with one."]}}, {"leaves_as": "GaH₃(g)", "its_unpaired_electrons_in_r²SCAN+rVV10": 0, "energy_eV": {"r²SCAN+rVV10": 2.74, "RPBE": 1.76, "rev-vdW-DF2": 2.27, "HSE06": 2.45}, "methods_on_the_sign": "they agree", "bonds_cut": {"As–Ga": 2, "As–H": 1}, "net_bonds_gained_by_the_rest": {"As–As": 1}, "its_ligands": "It had 2 of its 3 ligands, and took 1 from other atoms.", "atoms_tried": 4, "largest_move_of_the_rest_Å": 2.58}, {"leaves_as": "AsH₃(g)", "its_unpaired_electrons_in_r²SCAN+rVV10": 0, "energy_eV": {"r²SCAN+rVV10": 1.65, "RPBE": 0.69, "rev-vdW-DF2": 1.27, "HSE06": 1.31}, "methods_on_the_sign": "they agree", "bonds_cut": {"As–Ga": 3, "As–H": 1, "Ga–H": 1}, "net_bonds_gained_by_the_rest": {"As–Ga": 1, "Ga–Ga": 1}, "its_ligands": "It had 1 of its 3 ligands, and took 2 from other atoms.", "atoms_tried": 3, "largest_move_of_the_rest_Å": 1.84}], "from_the_starting_surface": [{"leaves_as": "Ga(g)", "its_unpaired_electrons_in_r²SCAN+rVV10": 1, "energy_eV": {"r²SCAN+rVV10": 5.01, "RPBE": 3.89, "rev-vdW-DF2": 4.36, "HSE06": 4.7}, "methods_on_the_sign": "they agree", "bonds_cut": {"As–Ga": 3}, "net_bonds_gained_by_the_rest": {"As–As": 1}, "atoms_tried": 2, "largest_move_of_the_rest_Å": 1.27}]}, "the_modified_layer": {"about": "All in r²SCAN+rVV10, as means over each group. For the surface's own atoms, two numbers are the values before and after the modification. Bonds are judged by distance. A back bond joins two of the starting surface's atoms, other than H and terminal groups, and counts as broken once it's 25% longer or another atom has gone into it. ICOHP (more negative for a stronger covalent bond, and not a bond energy) and the bond order ICOBI come from our DFT code's own, still provisional projection, and compare only between bonds of the same elements. Bader's charges are left out where their basins are in doubt. Löwdin's depend on the projection, and show only trends.", "added_atoms": [{"atoms": "8 H, bonded to 1 Ga", "height_over_those_Å": 0.94, "Bader_charge_e": -0.36, "Löwdin_charge_e": -0.09, "H–Ga": {"length_Å": 1.551, "ICOHP_eV": -5.85, "ICOBI": 0.92}}, {"atoms": "8 H, bonded to 1 As", "height_over_those_Å": 1.06, "Bader_charge_e": -0.2, "Löwdin_charge_e": 0.05, "H–As": {"length_Å": 1.509, "ICOHP_eV": -6.03, "ICOBI": 0.94}}], "lowest_and_highest_added_atom_over_the_starting_top_Å": [-1.11, 2.4], "mean_distance_to_the_nearest_like_added_atom_Å": {"H": 2.59}, "the_surface's_atoms": [{"atoms": "8 As, bonded to 1 H of the added atoms", "rise_Å": -0.2, "Bader_charge_e": [-0.66, -0.32], "change_of_Löwdin_charge_e": 0.15, "back_bonds_an_atom": {"before": 3.2, "kept": 3.0, "broken": 0.2}, "kept_back_bonds": {"to": "Ga", "length_Å": [2.44, 2.462], "ICOHP_eV": [-5.16, -4.9], "ICOBI": [0.898, 0.812]}}, {"atoms": "4 Ga, bonded to 1 H of the added atoms", "rise_Å": 0.54, "Bader_charge_e": [0.68, 0.89], "change_of_Löwdin_charge_e": -0.13, "back_bonds_an_atom": {"before": 3.0, "kept": 3.0}, "kept_back_bonds": {"to": "As", "length_Å": [2.416, 2.461], "ICOHP_eV": [-5.45, -4.81], "ICOBI": [0.938, 0.816]}}, {"atoms": "2 lifted Ga, bonded to 2 H of the added atoms", "rise_Å": 1.81, "Bader_charge_e": [0.68, 0.99], "change_of_Löwdin_charge_e": -0.09, "back_bonds_an_atom": {"before": 3.0, "kept": 2.0, "broken": 1.0}, "kept_back_bonds": {"to": "As", "length_Å": [2.417, 2.515], "ICOHP_eV": [-5.55, -4.34], "ICOBI": [0.987, 0.745]}}], "broken_back_bonds_in_the_cell": 2}, "levels_eV": {"about": "The edges are the highest filled and lowest empty levels on the mesh, from the vacuum over the top face. The whole slab's are often states of its untreated back, so the upper half's take only levels with a third or more of their weight above about the starting slab's middle, and can jump by 1 eV or more as a level crosses that share. They are a thin slab's, which may be surface states, and aren't the bulk's ionisation energy or electron affinity.", "edges": {"r²SCAN+rVV10": {"before": {"whole_slab": [-5.17, -4.08], "upper_half": [-5.17, -4.08]}, "after": {"whole_slab": [-5.41, -4.12], "upper_half": [-5.41, -3.63]}}, "HSE06": {"before": {"whole_slab": [-5.33, -3.91], "upper_half": [-5.33, -3.91]}, "after": {"whole_slab": [-5.63, -3.98], "upper_half": [-5.63, -3.3]}}}, "rise_of_the_vacuum_level_over_the_held_atoms'_potential": {"r²SCAN+rVV10": 0.18, "RPBE": 0.28, "rev-vdW-DF2": 0.23, "HSE06": 0.24}}, "other_structures": {"others_that_r²SCAN+rVV10_relaxed_to_within_0.01_to_0.2_eV_a_cell": 4, "some_with_other_sites_or_bonds (which needn't be the next lowest)": [{"r²SCAN+rVV10_energy_above_this_one_eV_a_cell": 0.16, "added_atoms": "8 H bonded to 1 Ga; 7 H bonded to 1 As; 1 H bonded to 1 As, with at least one of those over 0.6 Å above it. Broken bonds of the surface's own: 2."}]}, "structure": {"about": "Relaxed in r²SCAN+rVV10, in Cartesian Å, and without its 36 deepest atoms.", "cell": [[11.98, 0.0, 0.0], [0.0, 11.295, 0.0], [0.0, 0.0, 28.0]], "added": ["H 3.99 1.65 12.86", "H 3.99 7.30 12.86", "H 3.99 4.86 11.59", "H 3.99 10.51 11.59", "H 11.98 4.68 11.59", "H 7.99 4.68 11.59", "H 0.00 10.32 11.59", "H 7.99 10.32 11.59", "H 9.98 2.21 11.32", "H 9.98 7.86 11.32", "H 1.41 8.20 11.18", "H 1.41 2.56 11.18", "H 6.57 2.55 11.18", "H 6.57 8.20 11.18", "H 3.99 4.96 9.35", "H 3.99 10.61 9.35"], "others": ["Ga 3.99 0.76 11.60", "Ga 3.99 6.41 11.60", "Ga 0.04 5.58 10.33", "Ga 0.04 11.23 10.33", "Ga 7.95 5.58 10.33", "Ga 7.95 11.23 10.33", "As 1.96 1.47 10.29", "As 1.96 7.12 10.29", "As 6.02 1.47 10.29", "As 6.02 7.11 10.29", "As 9.98 1.30 10.12", "As 9.98 6.95 10.12", "As 0.01 4.24 8.26", "As 0.01 9.89 8.26", "As 7.98 4.24 8.26", "As 7.98 9.89 8.26", "Ga 1.95 8.42 8.22", "Ga 1.95 2.77 8.22", "Ga 6.04 2.77 8.22", "Ga 6.04 8.42 8.22", "Ga 9.98 2.84 8.21", "Ga 9.98 8.48 8.21", "As 3.99 9.77 8.10", "As 3.99 4.12 8.10"]}, "run_times": ["r²SCAN+rVV10 relaxation of the starting surface in our DFT code, with other functionals' single points (60 atoms): 781 s on 16 vCPUs (AMD EPYC).", "r²SCAN+rVV10 relaxations of a gas in our DFT code, with other functionals' single points, 6 runs (1 to 4 atoms): 29 to 657 s each on 8 vCPUs (AMD EPYC).", "relaxations with the treatment undone, on the learned potential PET-MAD-S (1.6): 39 s on 16 vCPUs (Intel Xeon).", "r²SCAN+rVV10 relaxations of the surfaces that products leave behind, in our DFT code, with other functionals' single points, 2 runs (59 to 73 atoms): 2,454 to 8,659 s each on 16 vCPUs (AMD EPYC).", "HSE06 single points in our DFT code, from r²SCAN+rVV10's states (60 atoms): 89 s on one H200.", "basin hopping on the learned potentials PET-MAD-XS and PET-MAD-S (1.6), 2 runs (76 atoms): 1,492 to 1,577 s each on 16 vCPUs (Intel Xeon).", "random changes to structures, with no calculation: 5 s on 4 vCPUs (Intel Xeon).", "relaxations with a learned potential, and not DFT, 3 runs (76 atoms): 1 to 22 s each on one shared H100.", "r²SCAN+rVV10 relaxations of a coverage's candidates in our DFT code, with other functionals' single points (76 atoms): 4,585 s on 16 vCPUs (Intel Xeon).", "HSE06 single points in our DFT code, from r²SCAN+rVV10's states (72 atoms): 13,797 s on 32 vCPUs (Intel Xeon).", "a look for atoms to remove, on the learned potential PET-MAD-S (1.6): 43 s on 16 vCPUs (AMD EPYC 9755)."]}